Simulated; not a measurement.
{"formula": "Co2FeSnO6", "space_group": "R3", "property": "phonon spectrum", "method": {"name": "harmonic phonons by finite displacements in r²SCAN+U", "program": "The DFT code for the forces and phonopy 4.13 for the interpolation, with our own scripts for the force constants and sums", "known_error": "In our tests of r²SCAN on magnetic insulators, mostly with a U, the highest optical frequency at Γ, without any longitudinal shift, was typically 1% from the measured one and at worst 35% (17 crystals), and the entropy, which lacks the spins' part, up to 22% too low (4)."}, "notes": ["The force constants are from frozen waves at 4 distinct wavevectors, on a superlattice that is at least 10 Å across.", "The LO–TO splitting is from Born charges and ε∞ found by perturbation theory with PBEsol+U, on the crystal as relaxed in PBEsol+U, with a U of 3.32 eV on Co and 3.5 eV on Fe, so the longitudinal modes and the highest frequency are less sure than the rest.", "The optical frequencies at Γ are without the shift of the longitudinal modes.", "The sums over the modes are given whether or not the crystal survives to each temperature, and leave out anharmonicity, thermal expansion and the spins' part.", "The forces are those of its calculated ferrimagnetic order at 0 K.", "An instability between the calculated wavevectors could be missed, as could a weak one to a uniform strain.", "The Debye temperature is that of a Debye spectrum with the same mean frequency, and can lie far from the usual one, which rests on the sound waves.", "The dispersion's lines are in the reciprocal axes of the conventional cell, and run from Γ up to the wave that doubles the primitive cell. A point with * is interpolated, which is least sure for the lowest branches, and can make a real mode imaginary. At ζ = 0 the longitudinal modes have their shift for that direction.", "Wavevectors q are in the reciprocal axes of the conventional cell.", "The values leave out spin–orbit coupling.", "The remaining notes are on the crystal's structure and ground state.", "In our tests on oxides, the gap in r²SCAN with a U missed measured ones by 0.5 eV on average, and was about as often too wide as too narrow.", "r²SCAN+U can choose the wrong magnetic order, or give one to a crystal that really has none."], "structure": {"cell": {"a": 5.094, "c": 13.772}, "sites": [["Co", "3a", 0, 0, 0], ["Co", "3a", 0, 0, 0.4843], ["Fe", "3a", 0, 0, 0.6951], ["Sn", "3a", 0, 0, 0.2019], ["O", "9b", 0.0125, 0.3677, 0.2622], ["O", "9b", 0.0435, 0.6731, 0.7565]], "relaxed_in": "r²SCAN+U (U = 2.3 eV on Co and 2.5 eV on Fe)", "starting_structure": "a calculated one from the Alexandria database"}, "values": {"has_imaginary_modes": false, "highest_frequency_cm-1": 678, "optical_frequencies_at_gamma_cm-1": [157, 217, 217, 231, 243, 243, 280, 287, 287, 321, 321, 392, 392, 402, 428, 428, 430, 496, 496, 504, 525, 548, 548, 589, 626, 626, 666], "highest_longitudinal_frequency_at_gamma_cm-1": 671, "frequencies_at_zone_boundary_cm-1": {"q = (0, 1/2, 1)": [119, 133, 145, 154, 172, 201, 209, 225, 243, 263, 296, 304, 331, 347, 368, 396, 401, 410, 425, 465, 498, 508, 524, 534, 567, 581, 596, 630, 647, 665], "q = (1/2, 0, 1/2)": [120, 128, 130, 146, 186, 194, 245, 247, 250, 268, 274, 296, 315, 338, 353, 398, 412, 419, 433, 466, 488, 492, 515, 524, 546, 590, 610, 634, 661, 670], "q = (0, 0, 3/2)": [131, 131, 139, 139, 143, 197, 229, 261, 261, 272, 288, 288, 340, 340, 383, 383, 395, 424, 440, 440, 491, 491, 519, 562, 562, 589, 612, 612, 650, 678]}, "dispersion_cm-1": {"(ζ, 0, 0)": {"ζ = 0": [0, 0, 0, 157, 217, 222, 231, 243, 245, 280, 287, 299, 321, 335, 392, 395, 402, 428, 428, 430, 496, 504, 525, 540, 548, 589, 593, 626, 656, 666], "ζ = 3/4*": [106, 115, 141, 162, 187, 193, 217, 233, 251, 271, 291, 305, 329, 342, 366, 389, 403, 411, 441, 457, 490, 503, 521, 541, 554, 588, 603, 625, 652, 671], "ζ = 3/2": [119, 133, 145, 154, 172, 201, 209, 225, 243, 263, 296, 304, 331, 347, 368, 396, 401, 410, 425, 465, 498, 508, 524, 534, 567, 581, 596, 630, 647, 665]}, "(ζ, ζ, 0)": {"ζ = 0": [0, 0, 0, 157, 217, 222, 231, 243, 245, 280, 287, 299, 321, 335, 392, 395, 402, 428, 428, 430, 496, 504, 525, 540, 548, 589, 593, 626, 656, 666], "ζ = 1/3*": [122, 135, 138, 151, 177, 194, 210, 229, 255, 282, 289, 296, 322, 341, 359, 395, 407, 419, 426, 467, 490, 499, 518, 525, 559, 586, 605, 632, 655, 668], "ζ = 1/2": [119, 133, 145, 154, 172, 201, 209, 225, 243, 263, 296, 304, 331, 347, 368, 396, 401, 410, 425, 465, 498, 508, 524, 534, 567, 581, 596, 630, 647, 665]}, "(0, 0, ζ)": {"ζ = 0": [0, 0, 0, 161, 217, 217, 243, 243, 246, 287, 287, 321, 321, 324, 392, 392, 408, 428, 428, 431, 496, 496, 507, 548, 548, 577, 626, 626, 630, 671], "ζ = 3/4*": [70, 74, 119, 157, 185, 192, 239, 247, 255, 288, 292, 305, 323, 336, 382, 391, 398, 431, 431, 440, 493, 494, 512, 550, 558, 583, 614, 625, 639, 675], "ζ = 3/2": [131, 131, 139, 139, 143, 197, 229, 261, 261, 272, 288, 288, 340, 340, 383, 383, 395, 424, 440, 440, 491, 491, 519, 562, 562, 589, 612, 612, 650, 678]}}, "density_of_states": {"bin_width_cm-1": 40, "percent_of_modes": [0, 1, 3, 9, 5, 8, 7, 7, 7, 6, 10, 3, 8, 8, 5, 6, 7]}, "mean_frequency_cm-1": 378, "mean_frequency_by_element_cm-1": {"Co": 271, "Fe": 248, "Sn": 205, "O": 464}, "debye_temperature_of_the_mean_frequency_K": 725, "widest_gap_cm-1": 15, "branch_groups": [{"branches": 20, "range_cm-1": [0, 472], "kinetic_energy_percent": {"O": 44, "Co": 27, "Fe": 14, "Sn": 14}}, {"branches": 5, "range_cm-1": [487, 567], "kinetic_energy_percent": {"O": 89}}, {"branches": 5, "range_cm-1": [577, 678], "kinetic_energy_percent": {"O": 94}}], "zero_point_energy_meV_per_atom": 70.3, "vibrational_free_energy_meV_per_atom": {"50 K": 70, "100 K": 69, "200 K": 63, "298 K": 49, "600 K": -28, "1000 K": -186}, "vibrational_entropy_J_per_K_mol_atoms": {"50 K": 0.6, "100 K": 3.1, "200 K": 10.0, "298 K": 16.6, "600 K": 31.5, "1000 K": 43.6}, "isochoric_heat_capacity_J_per_K_mol_atoms": {"50 K": 1.7, "100 K": 6.2, "200 K": 14.2, "298 K": 18.7, "600 K": 23.0, "1000 K": 24.2}, "isochoric_specific_heat_at_298_K_J_per_g_K": 0.481, "mean_on_site_force_constant_N_per_m": {"Co": 311, "Fe": 235, "Sn": 393, "O": 221}, "rms_displacement_along_one_axis_at_298_K_Å": {"Co": 0.06, "Fe": 0.062, "Sn": 0.055, "O": 0.068}, "rms_displacement_along_one_axis_at_0_K_Å": {"Co": 0.036, "Fe": 0.038, "Sn": 0.03, "O": 0.051}, "rms_displacement_by_axis_at_298_K_Å": {"Co": {"c": 0.066, "perpendicular to c": 0.057}, "Fe": {"c": 0.065, "perpendicular to c": 0.06}, "Sn": {"c": 0.056, "perpendicular to c": 0.055}, "O": {"c": 0.072, "perpendicular to c": 0.066}}}, "ground_state": {"method": "r²SCAN+U", "program": "dft", "energy_above_hull_meV_per_atom": 84, "magnetic_order": "ferrimagnetic"}, "notes_on_the_results": {"notes": ["The zone's boundary is listed only where a wave doubles the cell. The softest mode there has 42% of its kinetic energy on Sn, 25% on Co, 17% on Fe and 16% on O."]}, "run_times": {"this_property": ["r²SCAN+U single point (10 atoms, 6×6×6 k-mesh, spin-polarised): 47 s on 4 vCPUs (Intel Xeon).", "r²SCAN+U single point, 92 runs (spin-polarised): from 17 s (10 atoms, 6×6×6 k-mesh) to 1.7 min (20 atoms, 108 k-points) on 16 vCPUs (Intel Xeon), summing to 90 min.", "PBEsol+U single point, 5 runs (10 atoms, spin-polarised): from 8 s (4×4×4 k-mesh, light settings) to 38 s (432 k-points) on 4 vCPUs (Intel Xeon), summing to 90 s.", "PBEsol+U search for the lowest filling of the orbitals, 2 runs (10 atoms, 3×3×3 k-mesh, spin-polarised, light settings): 6 to 61 s each on 4 vCPUs (Intel Xeon).", "PBEsol+U relaxation (10 atoms, 98 k-points, spin-polarised, 8 steps): 38 s on 4 vCPUs (Intel Xeon).", "PBEsol+U single point with band energies (10 atoms, 432 k-points, bands at 92 k-points, spin-polarised): 32 s on 16 vCPUs (Intel Xeon).", "PBEsol+U single point with band energies, 2 runs (10 atoms, 432 k-points, spin-polarised): 39 s (bands at 15 k-points) and 44 s (bands at 52 k-points) on 4 vCPUs (Intel Xeon).", "PBEsol+U DFPT permittivity and Born charges with their ground state (10 atoms, 162 k-points, 648-point k-mesh for the field's response in a reduced basis, 1,944-point k-mesh for the sum of the electric susceptibility, spin-polarised): 4.9 min on 16 vCPUs (Intel Xeon).", "phonopy, phonon spectrum and thermal properties from given force constants (10 atoms): 5 s on 4 vCPUs (AMD EPYC).", "phonopy, phonon density of states from given force constants (10 atoms): 3 s on 4 vCPUs (AMD EPYC).", "phonopy, phonon dispersion from given force constants (10 atoms): 2 s on 4 vCPUs (AMD EPYC).", "Together these used 26 vCPU-hours."]}}